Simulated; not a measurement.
{"formula": "CaAg2Au4Sn", "space_group": "R-3m", "property": "plasma frequency and Fermi velocity", "method": {"name": "r²SCAN", "program": "The DFT code and BoltzTraP2 26.3.1", "known_error": "In our tests on 28 metals, its plasma frequencies missed the measured ones by 13% in the median and were mostly too high, most of all in the magnets Fe and FeSn, at 1.7 and 2.6 times the measured."}, "notes": ["BoltzTraP2 interpolated the bands from 1030 irreducible k-points. The sums over the Fermi surface are at 300 K, without spin–orbit coupling. The plasma frequency is Drude's, unscreened. All electrons are taken to have one mean free path λ, which isn't calculated. Correlations that make electrons heavier are left out."], "structure": {"cell": {"a": 4.836, "c": 23.284}, "sites": [["Ca", "3a", 0, 0, 0], ["Ag", "6c", 0, 0, 0.2564], ["Au", "6c", 0, 0, 0.1305], ["Au", "6c", 0, 0, 0.3796], ["Sn", "3b", 0, 0, 0.5]], "relaxed_in": "r²SCAN", "starting_structure": "a calculated one from the Alexandria database"}, "values": {"plasma_frequency_eV": 5.3, "rms_fermi_velocity_1e5_m_per_s": 9.15, "resistivity_times_mean_free_path_1e-16_ohm_m2": 16.8, "lowest_plasma_frequency_eV": 5.1, "highest_plasma_frequency_eV": 5.4, "resistivity_times_mean_free_path_along_best_axis_1e-16_ohm_m2": 16.7, "resistivity_times_mean_free_path_along_worst_axis_1e-16_ohm_m2": 17.1}, "ground_state": {"method": "r²SCAN", "program": "dft", "energy_above_hull_meV_per_atom": 93, "magnetic_order": "none"}, "notes_on_the_results": {"notes": ["The plasma frequency is 5.40 eV in the ab plane and 5.10 along c, with a root mean square of 5.30. On their own k-mesh, these sums have 0.25 states per eV and atom at the Fermi level.", "The resistivity times λ is 16.7 × 10⁻¹⁶ Ω m² in the ab plane and 17.1 along c, with a harmonic mean of 16.8."]}, "run_times": {"this_property": ["r²SCAN single point with band energies, 2 runs (8 atoms, 256 k-points): 18 s (bands at 58 k-points) and 26 s (bands at 144 k-points) on 4 vCPUs (AMD EPYC).", "r²SCAN single point with band energies, 5 runs (8 atoms, 256 k-points): from 13 s (bands at 396 k-points) to 20 s (bands at 320 k-points) on 16 vCPUs (AMD EPYC), summing to 84 s.", "BoltzTraP2, band interpolation and Boltzmann transport, 4 runs (8 atoms, 5 bands): from 9 s (58 irreducible k-points) to 15 s (1,030 irreducible k-points) on 4 vCPUs (AMD EPYC), summing to 47 s.", "Together these used 28 vCPU-minutes."]}}